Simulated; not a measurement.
{"formula": "Nb12PtGa3", "space_group": "Pmmm", "property": "relaxed structure and formation energy", "method": {"name": "r²SCAN", "program": "dft", "known_error": "On alloys and other crystals with few anions or none in our tests, it missed measured formation enthalpies by 0.05 eV per atom and volumes by 1.5% on average. Its competing phases and elements may have used any of our builds. Put on one zero, their energies agreed within 0.13 meV per atom in nine of ten, but about one magnetic run in fifty ended in another state."}, "notes": ["A learned potential took the relaxation's first steps, and DFT finished it. No distortion of lower symmetry was looked for, except any that an order of spins or orbitals brings, so the crystal may be unstable against one.", "The values with spin–orbit coupling rest on a further run, with no atom moved. All the others leave it out.", "The hull is built from a list of measured and predicted phases of these elements, in the same method. Most of those were relaxed by a learned potential and then loosely by DFT, which in a few left the potential's cell as it was.", "In our tests the cohesive energies of 22 transition metals missed by 0.4 eV per atom on average, and a compound carries its elements' errors in proportion.", "The states at the Fermi level are averaged over about 0.1 eV.", "A label such as Nb1 counts that element's sites, in the structure's order.", "The formation energy is relative to bcc Nb, fcc Pt and α-Ga.", "Our list of phases has no other structure of this formula, so none was compared."], "structure": {"cell": {"a": 5.151, "b": 5.157, "c": 10.37}, "sites": [["Nb", "2m", 0, 0.2527, 0], ["Nb", "2n", 0, 0.2468, 0.5], ["Nb", "2s", 0.5, 0, 0.1195], ["Nb", "2s", 0.5, 0, 0.3709], ["Nb", "4x", 0.252, 0.5, 0.25], ["Pt", "1f", 0.5, 0.5, 0], ["Ga", "1h", 0.5, 0.5, 0.5], ["Ga", "2q", 0, 0, 0.252]], "relaxed_in": "r²SCAN", "before_relaxation": {"source": "a calculated one from the Alexandria database", "space_group": "Pmmm", "cell": {"a": 5.19, "b": 5.206, "c": 10.406}, "sites": [["Nb", "2m", 0, 0.2525, 0], ["Nb", "2n", 0, 0.2478, 0.5], ["Nb", "2s", 0.5, 0, 0.1215], ["Nb", "2s", 0.5, 0, 0.3717], ["Nb", "4x", 0.2514, 0.5, 0.2496], ["Pt", "1f", 0.5, 0.5, 0], ["Ga", "1h", 0.5, 0.5, 0.5], ["Ga", "2q", 0, 0, 0.2527]]}}, "values": {"formation_energy_eV_per_atom": -0.307, "energy_above_hull_meV_per_atom": 29, "cohesive_energy_eV_per_atom": 6.02, "band_gap_eV": 0.0, "states_at_fermi_level_per_eV_per_atom": 1.14, "unenhanced_sommerfeld_coefficient_mJ_per_K2_per_mol_of_atoms": 2.7, "density_g_per_cm3": 9.16, "volume_Å3_per_atom": 17.22, "magnetic_order": "none", "formation_energy_with_spin_orbit_eV_per_atom": -0.311, "band_gap_with_spin_orbit_eV": 0.0, "states_at_fermi_level_with_spin_orbit_per_eV_per_atom": 1.12, "dimensions_of_bonding": 3, "is_polar": false, "nearest_neighbours_Å": {"Nb–Nb": 2.48, "Nb–Ga": 2.86, "Nb–Pt": 2.86}, "neighbours": {"Nb1 and Nb3": "10 Nb (2 at 2.48 to 2.61 and 8 at 3.14 to 3.18 Å), 2 Pt at 2.86 to 2.87 Å and 2 Ga at 2.92 Å", "Nb2 and Nb4": "10 Nb (2 at 2.55 to 2.68 and 8 at 3.14 to 3.18 Å) and 4 Ga at 2.86 to 2.91 Å", "Nb5": "10 Nb (2 at 2.56 to 2.60 and 8 at 3.14 to 3.18 Å), 3 Ga at 2.89 Å and 1 Pt at 2.89 Å", "Pt": "12 Nb (4 at 2.86, 4 at 2.87 and 4 at 2.89 Å) [icosahedron]", "Ga1 and Ga2": "12 Nb at 2.86 to 2.92 Å [icosahedron]"}, "lowest_mixture_of_other_formulas": [{"formula": "Nb7Pt", "space_group": "F4_132", "share_of_atoms": 0.5, "formation_energy_eV_per_atom": -0.252, "structure_is_from": "our own calculations"}, {"formula": "Nb3Ga2", "space_group": "P4/mbm", "share_of_atoms": 0.469, "formation_energy_eV_per_atom": -0.449, "structure_is_from": "the Materials Project"}, {"formula": "Nb", "share_of_atoms": 0.031}], "energy_above_that_mixture_meV_per_atom": 29}, "notes_on_the_results": {"notes": ["No lower state came from starting with parallel or opposed spins."]}, "run_times": {"relaxation_and_ground_state": ["The learned potential PET-MAD, first guess at the structure, which DFT may not use (16 atoms): 21 s on 4 vCPUs (Intel Xeon).", "r²SCAN single point, 2 runs (16 atoms): 19 s (144 k-points, light settings) and 40 s (48 k-points, spin-polarised) on 4 vCPUs (AMD EPYC).", "r²SCAN single point, 22 runs (16 atoms): from 11 s to 23 s (both of those: 144 k-points, spin-polarised, light settings) on 16 vCPUs, summing to 5.2 min.", "r²SCAN relaxation (16 atoms, 144 k-points, 6 steps): 15 s on 16 vCPUs (AMD EPYC).", "r²SCAN single point with band energies (16 atoms, 180 k-points, bands at 170 k-points): 25 s on 16 vCPUs (Intel Xeon).", "r²SCAN single point with density of states (16 atoms, 64 k-points, 512-point k-mesh for the density of states): 15 s on 16 vCPUs (AMD EPYC).", "r²SCAN+SOC single point with density of states (16 atoms, 64 k-points, 512-point k-mesh for the density of states): 51 s on 16 vCPUs (AMD EPYC).", "Together these used 1.9 vCPU-hours."]}}